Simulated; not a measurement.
{"formula": "MnSc2S4", "space_group": "Fd-3m", "property": "lattice thermal conductivity", "of": {"temperature_K": 300}, "method": {"name": "the phonons' Boltzmann equation with three-phonon, four-phonon and isotope scattering but none by spins, and wave-like tunnelling between branches, on forces from r²SCAN", "program": "The DFT code, phono3py 4.13 and FourPhonon 1.3, with our own scripts for the force constants", "known_error": "In our test of r²SCAN near 300 K on 44 crystals that are bonded in three dimensions, it lay typically 13% above single crystals' measured values and 50% above polycrystals', and one in ten was off by a factor of 2. None of those was a metal or a magnet, or held hydrogen."}, "notes": ["The conductivity is a mean over directions, for the perfect lattice as it is at 0 K, whether or not that survives to this temperature.", "The force constants were fitted to the forces in 22 randomly displaced supercells, with Born charges found by perturbation theory with PBEsol+U, on the crystal as relaxed in that, with a U of 3.9 eV on Mn.", "The strongest bonds set the cubic forces' share, which says little of a loosely held atom.", "The carriers' medians are weighted by the heat that each mode carries, and that of the free path needn't be the product of the other two. These medians follow whichever modes still carry the heat, so more scattering can raise them.", "Branches are counted from the lowest at each wavevector.", "The phonons' mesh has 729 wavevectors, and a listed mode's share of the heat is that of all its equivalent wavevectors together. The modes nearest Γ also stand for the longer waves that the mesh misses, so their shares, and those of the lowest frequencies, depend on the mesh.", "Tunnelling between branches is in the conductivity, and is left out of the shares of the heat and of the medians.", "The grains' walls are taken to scatter every phonon.", "The heat capacity and the diffusivity too are the vibrations' alone.", "Wavevectors q are in the reciprocal axes of the conventional cell.", "The remaining notes are on the crystal's structure and ground state.", "r²SCAN can choose the wrong magnetic order, or give one to a crystal that really has none."], "caution": "The crystal's structure or ground state is in some doubt; see the notes after the results.", "values": {"conductivity_W_per_m_K": 9.0, "isotopically_pure_conductivity_W_per_m_K": 9.0, "conductivity_in_100_nm_grains_W_per_m_K": 4.4, "frequency_below_which_heat_is_carried_in_100_nm_grains_cm-1": {"50%": 69, "90%": 190}, "percent_of_heat_by_the_lowest_three_branches_in_100_nm_grains": 65, "lattice_thermal_diffusivity_mm2_per_s": 5.1, "isochoric_heat_capacity_MJ_per_m3_K": 1.76, "heat_carriers": {"median_free_path_nm": 120, "median_speed_km_per_s": 3.0, "median_lifetime_ps": 29, "percent_of_heat_capacity_that_carries_half_the_heat": 0.67}, "frequency_below_which_heat_is_carried_cm-1": {"50%": 49, "90%": 149}, "percent_of_heat_by_frequency_cm-1": {"0 to 20": 9, "20 to 40": 32, "40 to 60": 17, "60 to 80": 22, "80 to 100": 3, "100 to 120": 4, "120 to 140": 2, "140 to 160": 3, "160 to 180": 3, "180 to 200": 1, "over 200": 4}, "percent_of_heat_by_branch": {"1": 25, "2": 34, "3": 23, "4": 0, "5": 2, "6": 2, "7 to 42": 13}, "modes_that_carry_the_most_heat": [{"branch": 3, "at": "q = (1/9, 1/9, 1/9)", "equivalent_wavevectors": 8, "frequency_cm-1": 39, "speed_km_per_s": 6.4, "lifetime_ps": 69, "percent_of_heat": 9.0}, {"branch": 2, "at": "q = (1/9, 1/9, 1/9)", "equivalent_wavevectors": 8, "frequency_cm-1": 17, "speed_km_per_s": 2.8, "lifetime_ps": 180, "percent_of_heat": 4.5}, {"branch": 1, "at": "q = (1/9, 1/9, 1/9)", "equivalent_wavevectors": 8, "frequency_cm-1": 17, "speed_km_per_s": 2.8, "lifetime_ps": 180, "percent_of_heat": 4.5}, {"branch": 1, "at": "q = (2/9, 0, 0)", "equivalent_wavevectors": 6, "frequency_cm-1": 24, "speed_km_per_s": 3.4, "lifetime_ps": 170, "percent_of_heat": 4.4}, {"branch": 2, "at": "q = (2/9, 0, 0)", "equivalent_wavevectors": 6, "frequency_cm-1": 24, "speed_km_per_s": 3.4, "lifetime_ps": 170, "percent_of_heat": 4.4}, {"branch": 3, "at": "q = (1/3, 1/9, 1/9)", "equivalent_wavevectors": 24, "frequency_cm-1": 70, "speed_km_per_s": 5.7, "lifetime_ps": 20, "percent_of_heat": 4.3}, {"branch": 2, "at": "q = (2/9, 2/9, 0)", "equivalent_wavevectors": 12, "frequency_cm-1": 34, "speed_km_per_s": 3.4, "lifetime_ps": 89, "percent_of_heat": 3.8}, {"branch": 2, "at": "q = (1/3, 1/9, 1/9)", "equivalent_wavevectors": 24, "frequency_cm-1": 37, "speed_km_per_s": 3.0, "lifetime_ps": 60, "percent_of_heat": 3.7}], "heat_capacity_weighted_anharmonic_linewidth_percent_of_frequency": 1.3, "cubic_forces_at_classical_thermal_displacements_percent_of_harmonic": 19, "four_phonon_percent_of_heat_carrying_phonons_scattering": 6, "tunnelling_percent_of_conductivity": 4}, "structure": {"origin_choice": 2, "cell": {"a": 10.605}, "sites": [["Mn", "8a", 0.125, 0.125, 0.125], ["Sc", "16d", 0.5, 0.5, 0.5], ["S", "32e", 0.2566, 0.2566, 0.2566]], "relaxed_in": "r²SCAN", "starting_structure": "a measured one from the Crystallography Open Database"}, "ground_state": {"method": "r²SCAN", "program": "dft", "energy_above_hull_meV_per_atom": 0, "magnetic_order": "antiferromagnetic"}, "notes_on_the_results": {"notes": ["The forces are those of the antiferromagnetic state that was calculated, at 0 K. Its spins then have less symmetry than the crystal, so the fit averages the force constants over their domains, and misses the harmonic forces by 0.9%. Heat that the spins carry is left out, and so is their scattering of phonons. That scattering would lower the lattice's part, above all where the spins are disordered. In our test at 300 K, MnF₂, MnO and MnTe, and NiO and Fe₂O₃ with a U, came out at 0.7 to 1.4 times their measured conductivities, but Cr₂O₃ at 3.4 times.", "The conductivity would be 6% higher without four-phonon scattering, and unchanged in the relaxation-time approximation.", "Our own correction for the longest sound waves, which phono3py's mesh samples poorly, gives 14% of the conductivity.", "Tunnelling isn't calculated again for the mean values without four-phonon scattering, with one isotope of each element and in grains, but is held at 0.36 W/(m K).", "By the fitted force constants, the lowest optical mode at Γ is 96 cm⁻¹, with 60% of its kinetic energy on Sc and 40% on S; and the lowest mode of the waves that double the cell, at L, is 61 cm⁻¹, moving the atoms mostly across the wavevector, with 46% of its kinetic energy on S, 39% on Sc and 14% on Mn.", "A separate calculation of its harmonic spectrum, by frozen waves, found no imaginary mode at its own wavevectors.", "The remaining notes are on the crystal's structure and ground state.", "Without a U, the gap in r²SCAN of a compound with moments on an open d shell can be several times too narrow."]}, "run_times": {"this_property": ["Drawing of randomly displaced supercells: 1 s on 4 vCPUs (Intel Xeon).", "r²SCAN single point, 13 runs (spin-polarised): from 22 s (84 atoms, 4 k-points) to 4.0 min (140 atoms, 4 k-points) on 16 vCPUs, summing to 23 min.", "r²SCAN single point, 5 runs (spin-polarised): from 4 s (112 atoms, 4 k-points) to 5 s (140 atoms, 3 k-points) on one H100 GPU, summing to 22 s.", "r²SCAN single point, 8 runs (spin-polarised): from 2.1 min (84 atoms, 6 k-points) to 9.2 min (112 atoms, 4 k-points) on 4 vCPUs, summing to 34 min.", "PBEsol+U single point, 2 runs (28 atoms, spin-polarised): 16 s (3×3×3 k-mesh) and 86 s (64 k-points) on 4 vCPUs.", "PBEsol+U relaxation (28 atoms, 3×3×3 k-mesh, spin-polarised, 5 steps): 4 s on one H100 GPU.", "PBEsol+U single point with band energies, 2 runs (28 atoms, 64 k-points, spin-polarised): 87 s (bands at 4 k-points) and 1.8 min (bands at 42 k-points) on 4 vCPUs (Intel Xeon).", "PBEsol+U DFPT permittivity and Born charges with their ground state (28 atoms, 36 k-points, 384-point k-mesh for the field's response in a reduced basis, spin-polarised): 4.6 min on one H100 GPU.", "phono3py and FourPhonon, phonon Boltzmann transport with three-phonon scattering and randomly sampled four-phonon processes, after a fit of force constants to given forces (14 atoms, 729 three-phonon q-points): 97 s on 16 vCPUs (AMD EPYC).", "Together these used 9.3 vCPU-hours and 5.1 min of an H100."]}}